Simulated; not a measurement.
{"formula": "Na2Cu(SeO4)2", "space_group": "P-1", "property": "relaxed structure and formation energy", "method": {"name": "r²SCAN", "program": "dft", "known_error": "On oxides and halides in our tests, it missed measured formation enthalpies by 0.07 eV per atom and volumes by 1% on average. Its competing phases and elements may have used any of our builds. Put on one zero, their energies agreed within 0.13 meV per atom in nine of ten, but about one magnetic run in fifty ended in another state."}, "notes": ["A learned potential took the relaxation's first steps, and DFT finished it. No distortion of lower symmetry was looked for, except any that an order of spins or orbitals brings, so the crystal may be unstable against one.", "The hull is built from a list of measured and predicted phases of these elements, in the same method. Most of those were relaxed by a learned potential and then loosely by DFT, which in a few left the potential's cell as it was.", "In our tests the cohesive energies of 22 transition metals missed by 0.4 eV per atom on average, and a compound carries its elements' errors in proportion.", "A label such as O1 counts that element's sites, in the structure's order.", "The formation energy is relative to bcc Na, fcc Cu, trigonal Se and O₂ molecules.", "Our list of phases has no other structure of this formula, so none was compared.", "r²SCAN can choose the wrong magnetic order, or give one to a crystal that really has none."], "caution": "Some of these results are doubtful; see the notes after them.", "structure": {"cell": {"a": 4.846, "b": 5.91, "c": 7.144, "alpha": 73.47, "beta": 85.46, "gamma": 71.62}, "sites": [["Na", "2i", 0.2979, 0.2687, 0.3156], ["Cu", "1a", 0, 0, 0], ["Se", "2i", 0.3839, 0.3102, 0.7887], ["O", "2i", 0.2259, 0.6023, 0.6855], ["O", "2i", 0.2328, 0.2115, 0.0036], ["O", "2i", 0.278, 0.7062, 0.1588], ["O", "2i", 0.3771, 0.1311, 0.6541]], "relaxed_in": "r²SCAN", "before_relaxation": {"source": "a calculated one from the Open Quantum Materials Database", "space_group": "P-1", "cell": {"a": 4.855, "b": 5.865, "c": 7.022, "alpha": 73.22, "beta": 84.77, "gamma": 70.82}, "sites": [["Na", "2i", 0.2959, 0.2687, 0.3136], ["Cu", "1a", 0, 0, 0], ["Se", "2i", 0.3789, 0.3176, 0.7851], ["O", "2i", 0.2202, 0.618, 0.6745], ["O", "2i", 0.2228, 0.2183, 0.0075], ["O", "2i", 0.2805, 0.6989, 0.1571], ["O", "2i", 0.3742, 0.1307, 0.65]]}}, "values": {"formation_energy_eV_per_atom": -1.137, "energy_above_hull_meV_per_atom": 0, "cohesive_energy_eV_per_atom": 3.74, "band_gap_eV": 1.84, "gap_is_direct": false, "least_direct_gap_eV": 2.32, "density_g_per_cm3": 3.53, "volume_Å3_per_atom": 14.32, "magnetic_order": "ferromagnetic", "kind_of_order_is_decided_in_this_method": false, "net_moment_μB_per_formula_unit": 1.0, "dimensions_of_bonding": 3, "is_polar": false, "nearest_neighbours_Å": {"Se–O": 1.63, "Cu–O": 1.94, "Na–O": 2.34}, "neighbours": {"Na": "6 O at 2.34 to 2.65 Å", "Cu": "4 O at 1.94 Å [CuO₄ square, angles 87 to 93°]", "Se": "4 O (2 at 1.63 and 2 at 1.68 Å) [SeO₄ tetrahedron, angles 105 to 113°]", "O1": "1 Se at 1.63 Å and 2 Na at 2.41 and 2.65 Å", "O2 and O3": "1 Se at 1.68 Å, 1 Cu at 1.94 Å (Se–O–Cu 114 to 124°) and 1 Na at 2.41 to 2.48 Å", "O4": "1 Se at 1.63 Å and 2 Na at 2.34 and 2.35 Å"}, "shortest_distances_of_other_pairs_Å": {"Na–Na": 3.6, "Na–Cu": 3.7}, "lowest_mixture_of_other_formulas": [{"formula": "Na2SeO4", "space_group": "Fddd", "share_of_atoms": 0.538, "formation_energy_eV_per_atom": -1.49, "structure_is_from": "the Materials Project"}, {"formula": "CuSeO4", "space_group": "Pnma", "share_of_atoms": 0.462, "formation_energy_eV_per_atom": -0.693, "structure_is_from": "the Materials Project"}], "energy_above_that_mixture_meV_per_atom": -14}, "notes_on_the_results": {"notes": ["Another state ties with parallel spins, which are shown by convention.", "Through its 6 O, Na shares edges with 1 Na and 1 Se, and corners with 2 Na (Na–O–Na 147°), 2 Cu and 4 Se. Through its 4 O, Cu shares corners with 4 Na and 4 Se. Through its 4 O, Se shares an edge with 1 Na, and corners with 4 Na and 2 Cu.", "The relaxed crystal is itself among the listed phases, one from OQMD.", "The magnetic order is undecided, since the lowest states are too close to rank with confidence.", "The gap depends on the order: in r²SCAN and on the same k-points, another state, with opposed spins and no net moment, has a gap that is 0.07 eV wider.", "The band gap runs from the top of the valence bands at Γ in the majority spin to the bottom of the conduction bands at the zone-boundary point k = (0.5, 0.5, 0) in the other. The least direct gap within one spin lies at the zone-boundary point k = (0.5, 0.5, 0). Here k is in the reciprocal axes of the conventional cell.", "Without a U, the gap in r²SCAN of a compound with moments on an open d shell can be several times too narrow."]}, "run_times": {"relaxation_and_ground_state": ["The learned potential PET-MAD, first guess at the structure, which DFT may not use (13 atoms): 14 s on 4 vCPUs (AMD EPYC).", "r²SCAN single point, 4 runs (13 atoms, 60 k-points): from 5 s (light settings) to 26 s (spin-polarised) on 4 vCPUs, summing to 72 s.", "r²SCAN single point, 14 runs (spin-polarised): from 5 s (26 atoms, 30 k-points, light settings) to 19 s (52 atoms, 18 k-points, light settings) on 16 vCPUs, summing to 2.3 min.", "r²SCAN relaxation (13 atoms, 60 k-points, spin-polarised, 6 steps): 17 s on 16 vCPUs (Intel Xeon).", "r²SCAN single point with band energies, 3 runs (13 atoms, 240 k-points, spin-polarised): from 12 s (bands at 30 k-points) to 38 s (bands at 215 k-points) on 16 vCPUs, summing to 81 s.", "Together these used 68 vCPU-minutes."]}}